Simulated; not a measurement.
{"what": "Modifying a surface, as before an etch: added HF, on Si(110), with one H on each top Si atom", "coverage": "4 HF molecules in the cell, which is 3.2 per nm², or 2/3 for each (1×1) cell of the unreconstructed face", "series": "The coverage changes, through 1, 2, 3, 4 and 6 in the cell.", "method": "Plane-wave PAW DFT in our DFT code, with a smooth cutoff centred on 570 eV, a Γ-centred 3×3 mesh, a dipole correction, and Gaussian smearing of 0.02 eV, extrapolated to zero. Slabs and gases were relaxed in r²SCAN+rVV10. RPBE, rev-vdW-DF2 and HSE06 are single points on the r²SCAN+rVV10 structures and lattice, and of those only rev-vdW-DF2 has dispersion. The cell keeps the untreated lattice, so a modified layer can be strained. Energies have no zero-point, thermal or spin–orbit terms, and none is a barrier. Each slab's energy had a search for lower electronic states, spin-polarised ones included (a lighter one in HSE06). Each gas is the lowest of a few shapes, in each functional's own lowest spin, which needn't be the measured ground state.", "starting_surface": "H₂₄Si₆₀, over 125.4 Å². The slab was cut from the bulk crystal, with 5 atomic layers and an H-capped back. The lowest layer and its H are held.", "search": "Basin hopping with short anneals, on the learned potentials PET-MAD-XS and PET-MAD-S (1.6), which have no spin, tried 7,045 structures, with the added atoms on the surface, in its bonds and beneath it. From the lowest, 400 more were tried on another learned potential. The lowest structures on like materials and with other added elements were also tried here, first on a learned potential. The surface's own atoms could move, but none was added or lost. A structure didn't count if a molecule had come off (but for a hydride that hydrogen bonds hold), if two like added atoms had bonded, if one lay among the held atoms, or if it stood over 6 Å above the starting top. DFT calculated 20 of them and relaxed 17, with PET-MAD-S choosing the optimiser's steps. The lowest in this cell needn't be the real surface's form, nor one that it can reach.", "known_errors": "This kind's check against measurements passed for structures, and missed for energies and levels. In r²SCAN+rVV10, 25 bond lengths of adatoms on metals, Si and Ge were off by a mean 1.3% (0.03 Å), and the commonest site was right in all 30 layers, though for I on Ni(100) the lowest structure was a rebuilt one, and not the measured overlayer. It overbound H, O, Cl and I on metals by a mean 12% of the bond to the free atom (0.41 eV in 14 cases, against a mark of 8%), and by 28% in the four with a halogen. On those 14, rev-vdW-DF2 erred by 12% and RPBE by 5%. They take the lowest calculated coverage, which can be below the measured one. In r²SCAN+rVV10, eight changes of a work function, ionisation energy or electron affinity were off by a mean 38% (0.51 eV, against a mark of 25%), and 11 of 12 measured signs were right. The largest error was 87% (2.6 eV), for O on diamond, where the search found a rebuilt layer that the real surface needn't have. No binding energy was checked on a semiconductor. Against nine measured enthalpies of reactions among main-group gases, the bare electronic energies were off by a mean 2% (0.16 eV) in r²SCAN+rVV10, 8% in RPBE, 5% in rev-vdW-DF2 and 2% in HSE06. Against four of tungsten's fluorides, which also lack spin–orbit coupling, r²SCAN+rVV10 overbound by a mean 7% (0.9 eV). Removal energies haven't been checked against measurements, and aren't etch rates. They can jump by several eV between coverages, with how well the hole heals. Of about 1,600 whose remaining atoms another calculation also reached, a fifth were over 10% lower with the rest in its lowest known form. RPBE's removal energies can be far below the others'. In one test each on Si, TiN and HfO₂, relaxing the slabs in RPBE at its own volume raised them by 1, 5 and 19% (up to 0.65 eV), which closed under a fifth of that difference. A second search, twice as hard and from another seed, ended over 0.05 eV a cell above or below the first in 3 of 78 plain overlayers, and in 33 of 76 rebuilt layers. Those 33 differed by a median 3% of the mean reaction energy (0.04 eV), and four by over 10%. On the same structures and one k-point, VASP differed from our DFT code by a mean 0.7% in both 173 reaction energies (0.01 eV) and 100 removal energies (0.03 eV). Lower structures can still have been missed. A rebuilt layer's shift of levels depends on the structure that its search ended in, which all the methods share. In 76 such layers a second search moved it by a mean 22% (0.24 eV) in r²SCAN+rVV10, and by up to 2 eV, with a change of sign. It moved 78 plain overlayers' shifts by a mean 4%, and seven of those by 0.05 to 0.5 eV.", "lowest_structure_in_r²SCAN+rVV10": "Back bonds broken in the cell: 4. Added atoms that lie beneath a neighbour: 0. Atoms other than H, N, O, S and halogens that lie over 1.2 Å from the starting places that they best match: 2 Si (up to 3.9 Å; 2 lifted by over 1.5 Å, and at most 2.1). Still whole: 0 of the 4 HF.", "reaction_energies_eV (negative is downhill)": [{"reaction": "HF(g) → HF(surface, split or whole)", "mean_from_the_starting_surface": {"r²SCAN+rVV10": -1.07, "RPBE": -0.67, "rev-vdW-DF2": -0.96, "HSE06": -0.85}, "methods_on_its_sign": "they agree", "mean_from_3_to_4_in_the_cell": {"r²SCAN+rVV10": -1.15, "RPBE": -0.7, "rev-vdW-DF2": -1.04, "HSE06": -0.92}}], "taking_off_an_atom": {"about": "The energy to take one atom of the surface into the gas, alone or with ligands from within 5 Å. PET-MAD-S ranked up to 12 unlike atoms that have enough within that reach, mostly with only their own and the nearest others, and DFT relaxed what the easiest of those left behind. That had no further search, so each value is an upper bound on its reaction's energy in this cell. A lone atom was taken from a modified site. Bonds and moves are net changes, since a like atom can drop into the hole. Only these products were tried.", "from_this_surface": [{"leaves_as": "SiF₃(g)", "its_unpaired_electrons_in_r²SCAN+rVV10": 1, "energy_eV": {"r²SCAN+rVV10": 3.02, "RPBE": 2.39, "rev-vdW-DF2": 2.95, "HSE06": 2.82}, "methods_on_the_sign": "they agree", "bonds_cut": {"Si–Si": 1}, "its_ligands": "It had 3 of its 3 ligands already.", "atoms_tried": 5, "largest_move_of_the_rest_Å": 1.87}, {"leaves_as": "SiF₂(g)", "its_unpaired_electrons_in_r²SCAN+rVV10": 0, "energy_eV": {"r²SCAN+rVV10": 2.22, "RPBE": 1.42, "rev-vdW-DF2": 1.81, "HSE06": 1.85}, "methods_on_the_sign": "they agree", "bonds_cut": {"Si–F": 1, "Si–Si": 1}, "net_bonds_gained_by_the_rest": {"Si–F": 1}, "its_ligands": "It had 2 of its 2 ligands already.", "atoms_tried": 8, "largest_move_of_the_rest_Å": 1.76}, {"leaves_as": "SiF₄(g)", "its_unpaired_electrons_in_r²SCAN+rVV10": 0, "energy_eV": {"r²SCAN+rVV10": 1.18, "RPBE": 0.84, "rev-vdW-DF2": 1.16, "HSE06": 0.92}, "methods_on_the_sign": "they agree", "bonds_cut": {"Si–Si": 1, "Si–F": 1}, "net_bonds_gained_by_the_rest": {"Si–Si": 1}, "its_ligands": "It had 3 of its 4 ligands, and took 1 from other atoms.", "atoms_tried": 2, "largest_move_of_the_rest_Å": 4.88, "with_the_rest_in_its_lowest_known_form": {"about": "Another calculation reached a lower structure of the remaining atoms, by taking SiH₂ off the surface with added H (6 in the cell). Getting there from this one may take several hops, which weren't calculated.", "energy_eV": {"r²SCAN+rVV10": -0.86, "RPBE": -1.44, "rev-vdW-DF2": -0.8, "HSE06": -1.21}}}], "from_the_starting_surface": [{"leaves_as": "SiH(g)", "its_unpaired_electrons_in_r²SCAN+rVV10": 1, "energy_eV": {"r²SCAN+rVV10": 6.34, "RPBE": 5.36, "rev-vdW-DF2": 5.85, "HSE06": 6.21}, "methods_on_the_sign": "they agree", "bonds_cut": {"Si–Si": 3}, "net_bonds_gained_by_the_rest": {"Si–Si": 2}, "its_ligands": "It had 1 of its 1 ligand already.", "atoms_tried": 2, "largest_move_of_the_rest_Å": 1.29, "doubts": ["Some of these results are doubtful; see the notes after them."], "notes_on_the_results": {"doubts": ["It has little or no gap in r²SCAN+rVV10, and the mesh was chosen for a slab with one."]}}]}, "the_modified_layer": {"about": "All in r²SCAN+rVV10, as means over each group. For the surface's own atoms, two numbers are the values before and after the modification. Bonds are judged by distance. A back bond joins two of the starting surface's atoms, other than H and terminal groups, and counts as broken once it's 25% longer or another atom has gone into it. ICOHP (more negative for a stronger covalent bond, and not a bond energy) and the bond order ICOBI come from our DFT code's own, still provisional projection, and compare only between bonds of the same elements. Bader's charges are left out where their basins are in doubt. Löwdin's depend on the projection, and show only trends.", "added_atoms": [{"atoms": "4 F, bonded to 1 Si", "height_over_those_Å": 0.34, "Bader_charge_e": -0.87, "Löwdin_charge_e": -0.48, "F–Si": {"length_Å": 1.59, "ICOHP_eV": -8.48, "ICOBI": 0.67}}, {"atoms": "4 H, bonded to 1 Si", "height_over_those_Å": 0.74, "Bader_charge_e": -0.67, "Löwdin_charge_e": -0.07, "H–Si": {"length_Å": 1.482, "ICOHP_eV": -6.18, "ICOBI": 0.93}}], "lowest_and_highest_added_atom_over_the_starting_top_Å": [-1.92, 1.83], "mean_distance_to_the_nearest_like_added_atom_Å": {"F": 2.74, "H": 3.4}, "the_surface's_atoms": [{"atoms": "1 lifted Si, bonded to 3 F of the added atoms", "rise_Å": 2.07, "Bader_charge_e": [0.67, 2.1], "change_of_Löwdin_charge_e": 1.56, "back_bonds_an_atom": {"before": 3.0, "kept": 1.0, "broken": 2.0}, "kept_back_bonds": {"to": "Si", "length_Å": [2.344, 2.328], "ICOHP_eV": [-5.58, -6.17], "ICOBI": [0.953, 0.887]}}, {"atoms": "1 lifted Si, bonded to 1 F and 1 H of the added atoms", "rise_Å": 2.11, "Bader_charge_e": [0.67, 2.21], "change_of_Löwdin_charge_e": 0.79, "back_bonds_an_atom": {"before": 3.0, "kept": 1.0, "broken": 2.0}, "kept_back_bonds": {"to": "Si", "length_Å": [2.344, 2.348], "ICOHP_eV": [-5.58, -5.68], "ICOBI": [0.953, 0.933]}}, {"atoms": "3 Si, bonded to 1 H of the added atoms", "rise_Å": 0.09, "Bader_charge_e": [0.45, 1.16], "change_of_Löwdin_charge_e": 0.13, "back_bonds_an_atom": {"before": 3.3, "kept": 2.3, "broken": 1.0}, "kept_back_bonds": {"to": "Si", "length_Å": [2.349, 2.342], "ICOHP_eV": [-5.54, -5.58], "ICOBI": [0.94, 0.951]}}], "broken_back_bonds_in_the_cell": 4}, "levels_eV": {"about": "The edges are the highest filled and lowest empty levels on the mesh, from the vacuum over the top face. The whole slab's are often states of its untreated back, so the upper half's take only levels with a third or more of their weight above about the starting slab's middle, and can jump by 1 eV or more as a level crosses that share. They are a thin slab's, which may be surface states, and aren't the bulk's ionisation energy or electron affinity.", "edges": {"r²SCAN+rVV10": {"before": {"whole_slab": [-4.82, -3.59], "upper_half": [-4.82, -3.59]}, "after": {"whole_slab": [-5.26, -3.94], "upper_half": [-5.26, -3.94]}}, "HSE06": {"before": {"whole_slab": [-5.05, -3.4], "upper_half": [-5.05, -3.4]}, "after": {"whole_slab": [-5.52, -3.78], "upper_half": [-5.52, -3.78]}}}, "rise_of_the_vacuum_level_over_the_held_atoms'_potential": {"r²SCAN+rVV10": 0.39, "RPBE": 0.38, "rev-vdW-DF2": 0.39, "HSE06": 0.42}}, "other_structures": {"others_that_r²SCAN+rVV10_relaxed_to_within_0.01_to_0.2_eV_a_cell": 5}, "structure": {"about": "Relaxed in r²SCAN+rVV10, in Cartesian Å, and without its 48 deepest atoms.", "cell": [[11.531, 0.0, 0.0], [0.0, 10.872, 0.0], [0.0, 0.0, 30.0]], "added": ["F 10.54 5.86 13.92", "F 1.36 6.78 13.72", "H 1.35 1.47 13.62", "F 10.91 8.10 12.82", "F 10.89 2.71 12.76", "H 8.74 5.12 11.58", "H 8.75 10.56 11.58", "H 9.43 8.88 10.17"], "others": ["H 10.67 0.52 13.91", "Si 0.03 1.26 12.99", "Si 11.51 6.64 12.95", "H 5.68 8.68 12.10", "H 5.68 3.24 12.10", "H 2.04 3.25 12.09", "H 2.05 8.68 12.08", "H 3.90 6.32 12.07", "H 3.90 0.88 12.07", "H 7.01 6.70 11.98", "H 7.00 1.26 11.98", "Si 7.48 5.65 11.03", "Si 7.48 0.22 11.03", "H 10.51 10.07 10.97", "H 10.49 4.64 10.97", "Si 0.15 0.09 10.96", "Si 0.15 5.51 10.92", "Si 5.77 9.52 10.88", "Si 5.77 4.08 10.88", "Si 2.01 4.11 10.87", "Si 2.00 9.55 10.87", "Si 3.89 5.46 10.85", "Si 3.89 0.02 10.84", "H 9.43 3.44 10.17", "Si 0.03 1.38 9.00", "Si 0.03 6.83 8.99", "Si 1.94 8.19 8.96", "Si 1.94 2.75 8.96", "Si 7.66 6.74 8.95", "Si 7.67 1.30 8.95", "Si 5.79 8.16 8.95", "Si 5.79 2.73 8.95", "Si 3.86 6.82 8.95", "Si 3.86 1.39 8.95", "Si 9.57 2.64 8.93", "Si 9.57 8.08 8.93"]}, "run_times": ["r²SCAN+rVV10 relaxation of the starting surface in our DFT code, with other functionals' single points (84 atoms): 344 s on 16 vCPUs (AMD EPYC).", "r²SCAN+rVV10 relaxations of a gas in our DFT code, with other functionals' single points, 5 runs (2 to 5 atoms): 69 to 1,851 s each on 8 vCPUs (AMD EPYC).", "relaxations with the treatment undone, on the learned potential PET-MAD-S (1.6): 30 s on 16 vCPUs (AMD EPYC).", "r²SCAN+rVV10 relaxations of the surfaces that products leave behind, in our DFT code, with other functionals' single points, 2 runs (82 to 87 atoms): 886 to 3,223 s each on 16 vCPUs (AMD EPYC).", "HSE06 single points in our DFT code, from r²SCAN+rVV10's states, 2 runs (84 to 92 atoms): 1,144 to 3,672 s each on 32 vCPUs (AMD EPYC 9755, Intel Xeon).", "a look for atoms to remove, on the learned potential PET-MAD-S (1.6), 2 runs: 26 to 51 s each on 16 vCPUs (Intel Xeon).", "basin hopping on the learned potentials PET-MAD-XS and PET-MAD-S (1.6), 2 runs (92 atoms): 1,311 to 1,591 s each on 16 vCPUs (AMD EPYC, Intel Xeon).", "random changes to structures, with no calculation, 2 runs: 5 to 6 s each on 4 vCPUs (AMD EPYC).", "relaxations with a learned potential, and not DFT, 5 runs (92 atoms): 1 to 25 s each on one shared H100.", "r²SCAN+rVV10 relaxations of a coverage's candidates in our DFT code, with other functionals' single points (92 atoms): 2,985 s on 16 vCPUs (Intel Xeon 6975P-C)."]}